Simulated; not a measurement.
{"formula": "Ti6GaAs2", "space_group": "P-62m", "property": "electric field gradients and quadrupole couplings", "method": {"name": "r²SCAN", "program": "dft", "known_error": "In our tests on 74 crystals, 83 quadrupole couplings of various elements lay typically 10% from the measured ones, and within 25% four times in five, though small ones can be far off."}, "notes": ["The gradients are for atoms at rest. Vzz is the tensor's principal value of largest size. A coupling is the size of eQVzz/h, for the isotope's tabulated quadrupole moment Q (Stone, IAEA, INDC(NDS)-0833, 2021). A site's number counts its element's sites in the structure's order."], "caution": "Some of these results are doubtful; see the notes after them.", "values": {"sites": {"Ti1": {"Vzz_1e21_V_per_m2": -4.67, "asymmetry": 0.39, "isotope": "49Ti", "quadrupole_coupling_size_MHz": 27.9, "highest_NQR_line_MHz": 5.88}, "Ti2": {"Vzz_1e21_V_per_m2": -1.7, "asymmetry": 0.49, "isotope": "49Ti", "quadrupole_coupling_size_MHz": 10.2, "highest_NQR_line_MHz": 2.12}, "Ga": {"Vzz_1e21_V_per_m2": -4.49, "asymmetry": 0.0, "isotope": "69Ga", "quadrupole_coupling_size_MHz": 18.6, "highest_NQR_line_MHz": 9.28}, "As": {"Vzz_1e21_V_per_m2": 3.17, "asymmetry": 0.0, "Vzz_axis": "along c", "isotope": "75As", "quadrupole_coupling_size_MHz": 23.8, "highest_NQR_line_MHz": 11.9}}}, "structure": {"cell": {"a": 6.837, "c": 3.59}, "sites": [["Ti", "3f", 0.4098, 0, 0], ["Ti", "3g", 0.7456, 0, 0.5], ["Ga", "1a", 0, 0, 0], ["As", "2d", "1/3", "2/3", 0.5]], "relaxed_in": "r²SCAN", "starting_structure": "a calculated one from the Open Quantum Materials Database"}, "ground_state": {"method": "r²SCAN", "program": "dft", "energy_above_hull_meV_per_atom": 4, "magnetic_order": "none"}, "notes_on_the_results": {"notes": ["By Löwdin's projections, As's p orbital along the axis of Vzz holds 1.32 electrons, and the two across it 1.35 each on average. These counts move charge from anions to cations, so they compare only between sites with like neighbours, and to about 0.03 electron. In our tests an imbalance of under 0.2 electron followed the gradient poorly.", "At Ti1, Ti2 and Ga, a coarser mesh of k-points may change the gradient by up to a quarter, or by 0.04 × 10²¹ V/m² where it is small."]}, "run_times": {"this_property": ["r²SCAN single point with electric field gradients (9 atoms, 3,312 k-points): 18 s on 16 vCPUs (AMD EPYC).", "r²SCAN single point with electric field gradients (9 atoms, 1,800 k-points): 43 s on 4 vCPUs (AMD EPYC).", "r²SCAN single point (9 atoms, 896 k-points): 37 s on 4 vCPUs (AMD EPYC).", "Together these used 10 vCPU-minutes."]}}